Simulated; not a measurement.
{"what": "Modifying a surface, as before an etch: H replaced by I, on 4H-SiC(000-1), with one H on each top C atom", "coverage": "9 exchanges in the cell, which is 9.2 per nm², or 3/4 for each (1×1) cell of the unreconstructed face", "series": "The coverage changes, through 1, 3, 6, 9 and 12 in the cell.", "method": "Plane-wave PAW DFT in our DFT code, with a smooth cutoff centred on 570 eV, a Γ-centred 3×3 mesh, a dipole correction, and Gaussian smearing of 0.02 eV, extrapolated to zero. Slabs and gases were relaxed in r²SCAN+rVV10. RPBE, rev-vdW-DF2 and HSE06 are single points on the r²SCAN+rVV10 structures and lattice, and of those only rev-vdW-DF2 has dispersion. The cell keeps the untreated lattice, so a modified layer can be strained. Energies have no zero-point, thermal or spin–orbit terms, and none is a barrier. Each slab's energy had a search for lower electronic states, spin-polarised ones included (a lighter one in HSE06). Each gas is the lowest of a few shapes, in each functional's own lowest spin, which needn't be the measured ground state.", "starting_surface": "C₄₈H₂₄Si₄₈, over 98.3 Å². The slab was cut from the bulk crystal, with 4 bilayers and an H-capped back. The lowest bilayer and its H are held. It ends on a hexagonally stacked bilayer, which is one of this polytype's two sorts of terrace.", "search": "Basin hopping with short anneals, on the learned potentials PET-MAD-XS and PET-MAD-S (1.6), which have no spin, tried 10,580 structures, with the added atoms on the surface, in its bonds and beneath it. The lowest structures at a lower coverage (repeated at other sites), at a neighbouring coverage (after a further search) and with other added elements were also tried here, first on a learned potential. The surface's own atoms could move, but none was added or lost beyond the exchange, which fixes only the net composition. A structure didn't count if a molecule had come off (but for a hydride that hydrogen bonds hold), if two like added atoms had bonded, if one lay among the held atoms, or if it stood over 6 Å above the starting top. DFT calculated 11 of them and relaxed 3, with PET-MAD-S choosing the optimiser's steps. The lowest in this cell needn't be the real surface's form, nor one that it can reach.", "known_errors": "This kind's check against measurements passed for structures, and missed for energies and levels. In r²SCAN+rVV10, 25 bond lengths of adatoms on metals, Si and Ge were off by a mean 1.3% (0.03 Å), and the commonest site was right in all 30 layers, though for I on Ni(100) the lowest structure was a rebuilt one, and not the measured overlayer. It overbound H, O, Cl and I on metals by a mean 12% of the bond to the free atom (0.41 eV in 14 cases, against a mark of 8%), and by 28% in the four with a halogen. On those 14, rev-vdW-DF2 erred by 12% and RPBE by 5%. They take the lowest calculated coverage, which can be below the measured one. In r²SCAN+rVV10, eight changes of a work function, ionisation energy or electron affinity were off by a mean 38% (0.51 eV, against a mark of 25%), and 11 of 12 measured signs were right. The largest error was 87% (2.6 eV), for O on diamond, where the search found a rebuilt layer that the real surface needn't have. No binding energy was checked on a semiconductor. Against nine measured enthalpies of reactions among main-group gases, the bare electronic energies were off by a mean 2% (0.16 eV) in r²SCAN+rVV10, 8% in RPBE, 5% in rev-vdW-DF2 and 2% in HSE06. Against four of tungsten's fluorides, which also lack spin–orbit coupling, r²SCAN+rVV10 overbound by a mean 7% (0.9 eV). Removal energies haven't been checked against measurements, and aren't etch rates. They can jump by several eV between coverages, with how well the hole heals. Of about 1,600 whose remaining atoms another calculation also reached, a fifth were over 10% lower with the rest in its lowest known form. RPBE's removal energies can be far below the others'. In one test each on Si, TiN and HfO₂, relaxing the slabs in RPBE at its own volume raised them by 1, 5 and 19% (up to 0.65 eV), which closed under a fifth of that difference. A second search, twice as hard and from another seed, ended over 0.05 eV a cell above or below the first in 3 of 78 plain overlayers, and in 33 of 76 rebuilt layers. Those 33 differed by a median 3% of the mean reaction energy (0.04 eV), and four by over 10%. On the same structures and one k-point, VASP differed from our DFT code by a mean 0.7% in both 173 reaction energies (0.01 eV) and 100 removal energies (0.03 eV).", "lowest_structure_in_r²SCAN+rVV10": "The added atoms lie on the surface, and break none of its back bonds.", "reaction_energies_eV (negative is downhill)": [{"reaction": "H(surface) + HI(g) → I(surface) + H₂(g)", "mean_from_the_starting_surface": {"r²SCAN+rVV10": 1.69, "RPBE": 2.21, "rev-vdW-DF2": 1.54, "HSE06": 2.05}, "methods_on_its_sign": "they agree", "mean_from_6_to_9_in_the_cell": {"r²SCAN+rVV10": 3.54, "RPBE": 4.1, "rev-vdW-DF2": 3.28, "HSE06": 3.87}}, {"reaction": "H(surface) + 1/2 I₂(g) → I(surface) + 1/2 H₂(g)", "mean_from_the_starting_surface": {"r²SCAN+rVV10": 1.64, "RPBE": 2.18, "rev-vdW-DF2": 1.53, "HSE06": 1.97}, "methods_on_its_sign": "they agree"}], "taking_off_an_atom": {"about": "The energy to take one atom of the surface into the gas, alone or with ligands from within 5 Å. PET-MAD-S ranked up to 12 unlike atoms that have enough within that reach, mostly with only their own and the nearest others, and DFT relaxed what the easiest of those left behind. That had no further search, so each value is an upper bound on its reaction's energy in this cell. A lone atom was taken from a modified site. Bonds and moves are net changes, since a like atom can drop into the hole. Only these products were tried.", "from_this_surface": [{"leaves_as": "SiI₄(g)", "its_unpaired_electrons_in_r²SCAN+rVV10": 0, "energy_eV": {"r²SCAN+rVV10": -2.88, "RPBE": -6.59, "rev-vdW-DF2": -2.7, "HSE06": -3.95}, "methods_on_the_sign": "they agree", "bonds_cut": {"C–I": 4, "C–Si": 4}, "net_bonds_gained_by_the_rest": {"C–C": 3, "C–Si": -2}, "its_ligands": "It had none of its 4 ligands, and took 4 from other atoms.", "atoms_tried": 2, "largest_move_of_the_rest_Å": 2.45}, {"leaves_as": "CI₄(g)", "its_unpaired_electrons_in_r²SCAN+rVV10": 0, "energy_eV": {"r²SCAN+rVV10": 0.37, "RPBE": -3.11, "rev-vdW-DF2": 0.41, "HSE06": -0.55}, "methods_on_the_sign": "they disagree, though the two with dispersion agree", "bonds_cut": {"C–I": 3, "C–Si": 3}, "its_ligands": "It had 1 of its 4 ligands, and took 3 from other atoms.", "atoms_tried": 2, "largest_move_of_the_rest_Å": 1.48}], "from_the_starting_surface": [{"leaves_as": "Si(g)", "its_unpaired_electrons_in_r²SCAN+rVV10": 2, "energy_eV": {"r²SCAN+rVV10": 12.43, "RPBE": 11.65, "rev-vdW-DF2": 12.36, "HSE06": 12.65}, "methods_on_the_sign": "they agree", "bonds_cut": {"C–Si": 4}, "atoms_tried": 1, "largest_move_of_the_rest_Å": 0.59, "with_the_rest_in_its_lowest_known_form": {"about": "Another calculation reached a lower structure of the remaining atoms, by taking SiH₄ off the surface with added H (4 in the cell). Getting there from this one may take several hops, which weren't calculated.", "energy_eV": {"r²SCAN+rVV10": 11.87, "RPBE": 10.19, "rev-vdW-DF2": 10.94, "HSE06": 11.71}}}]}, "the_modified_layer": {"about": "All in r²SCAN+rVV10, as means over each group. For the surface's own atoms, two numbers are the values before and after the modification. Bonds are judged by distance. A back bond joins two of the starting surface's atoms, other than H and terminal groups, and counts as broken once it's 25% longer or another atom has gone into it. ICOHP (more negative for a stronger covalent bond, and not a bond energy) and the bond order ICOBI come from our DFT code's own, still provisional projection, and compare only between bonds of the same elements. Bader's charges are left out where their basins are in doubt. Löwdin's depend on the projection, and show only trends.", "added_atoms": [{"atoms": "9 I, bonded to 1 C", "height_over_those_Å": 2.1, "Bader_charge_e": 0.07, "Löwdin_charge_e": 0.17, "I–C": {"length_Å": 2.235, "ICOHP_eV": -4.35, "ICOBI": 0.87}}], "lowest_and_highest_added_atom_over_the_starting_top_Å": [1.03, 1.03], "mean_distance_to_the_nearest_like_added_atom_Å": {"I": 3.38}, "the_surface's_atoms": [{"atoms": "9 C, bonded to 1 I of the added atoms", "rise_Å": 0.03, "Bader_charge_e": [-2.19, -2.26], "change_of_Löwdin_charge_e": 0.12, "back_bonds_an_atom": {"before": 3.0, "kept": 3.0}, "kept_back_bonds": {"to": "Si", "length_Å": [1.873, 1.881], "ICOHP_eV": [-7.27, -7.31], "ICOBI": [0.843, 0.832]}}], "broken_back_bonds_in_the_cell": 0}, "levels_eV": {"about": "The edges are the highest filled and lowest empty levels on the mesh, from the vacuum over the top face. The whole slab's are often states of its untreated back, so the upper half's take only levels with a third or more of their weight above about the starting slab's middle, and can jump by 1 eV or more as a level crosses that share. They are a thin slab's, which may be surface states, and aren't the bulk's ionisation energy or electron affinity.", "edges": {"r²SCAN+rVV10": {"before": {"whole_slab": [-4.09, -1.16], "upper_half": [-4.09, -1.16]}, "after": {"whole_slab": [-3.91, -3.02], "upper_half": [-3.91, -3.02]}}, "HSE06": {"before": {"whole_slab": [-4.46, -0.96], "upper_half": [-4.46, -0.96]}, "after": {"whole_slab": [-4.17, -2.67], "upper_half": [-4.17, -2.67]}}}, "rise_of_the_vacuum_level_over_the_held_atoms'_potential": {"r²SCAN+rVV10": 1.25, "RPBE": 1.1, "rev-vdW-DF2": 1.11, "HSE06": 1.18}}, "other_structures": {"others_that_r²SCAN+rVV10_relaxed_to_within_0.01_to_0.2_eV_a_cell": 0, "some_with_other_sites_or_bonds (which needn't be the next lowest)": [{"r²SCAN+rVV10_energy_above_this_one_eV_a_cell": 0.34, "added_atoms": "3 I bonded to 1 C; 3 I bonded to 1 Si; 3 I bonded to 2 C. Broken bonds of the surface's own: 3."}]}, "structure": {"about": "Relaxed in r²SCAN+rVV10, in Cartesian Å, and without its 72 deepest atoms.", "cell": [[10.652, 0.0, 0.0], [-5.326, 9.225, 0.0], [0.0, 0.0, 30.0]], "added": ["I 7.28 5.02 13.78", "I 5.33 8.41 13.78", "I 1.96 1.94 13.78", "I 0.00 5.34 13.78", "I 1.96 8.09 13.78", "I 5.33 2.26 13.78", "I -1.96 8.10 13.78", "I 3.37 5.02 13.78", "I 8.69 1.95 13.78"], "others": ["H 0.00 3.07 12.58", "H 0.00 9.22 12.58", "H 5.33 6.15 12.58", "C 7.93 4.64 11.67", "C 5.33 9.16 11.67", "C 2.61 1.57 11.67", "C 0.00 6.09 11.67", "C 2.61 7.72 11.67", "C 5.33 3.01 11.67", "C -2.61 7.72 11.67", "C 2.72 4.65 11.67", "C 8.04 1.57 11.67", "C 0.00 3.07 11.49", "C 0.00 9.22 11.49", "C 5.33 6.15 11.49", "Si 1.78 0.00 11.08", "Si 1.78 6.15 11.08", "Si 7.10 3.07 11.08", "Si -0.92 4.59 11.04", "Si 4.41 1.52 11.04", "Si 4.41 7.67 11.04", "Si -0.86 7.67 11.04", "Si 4.47 4.59 11.04", "Si -0.86 1.52 11.04", "Si 1.78 3.11 11.04", "Si 7.10 0.04 11.04", "Si -3.55 6.19 11.04", "C 1.78 0.00 9.17", "C 1.78 6.15 9.17", "C 7.10 3.07 9.17", "C -0.91 4.61 9.14", "C 4.41 1.54 9.14", "C 4.41 7.69 9.14", "C -0.88 7.66 9.14", "C 1.79 3.10 9.14", "C 4.45 4.59 9.14", "C 7.12 0.02 9.14", "C 9.78 1.51 9.14", "C -3.54 6.17 9.14"]}, "run_times": ["r²SCAN+rVV10 relaxation of the starting surface in our DFT code, with other functionals' single points (120 atoms): 1,054 s on 16 vCPUs (Intel Xeon).", "r²SCAN+rVV10 relaxations of a gas in our DFT code, with other functionals' single points, 6 runs (1 to 5 atoms): 29 to 588 s each on 8 vCPUs (AMD EPYC, AMD EPYC 9755).", "relaxations with the treatment undone, on the learned potential PET-MAD-S (1.6): 121 s on 16 vCPUs (AMD EPYC).", "r²SCAN+rVV10 relaxations of the surfaces that products leave behind, in our DFT code, with other functionals' single points, 2 runs (115 to 119 atoms): 2,658 to 3,130 s each on 16 vCPUs (AMD EPYC, Intel Xeon).", "HSE06 single points in our DFT code, from r²SCAN+rVV10's states, 2 runs (120 atoms): 54 to 99 s each on one H100.", "basin hopping on the learned potentials PET-MAD-XS and PET-MAD-S (1.6), 3 runs (120 atoms): 2,072 to 4,861 s each on 16 vCPUs (AMD EPYC, Intel Xeon).", "r²SCAN+rVV10 relaxations of a coverage's candidates in our DFT code, with other functionals' single points (120 atoms): 2,992 s on 16 vCPUs (AMD EPYC 9755).", "relaxations with a learned potential, and not DFT, 2 runs (120 atoms): 1 to 4 s each on one shared H100."]}